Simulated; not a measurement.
{"formula": "Mg5Se4S", "space_group": "Immm", "property": "point defect", "of": {"defect": "Mg vacancy", "site": ["Mg", "2a", 0, 0, 0]}, "method": {"name": "r²SCAN supercell at one k-point, searched from several starting structures in PBEsol, corrected for its size, and set against HSE06's band edges", "program": "VASP 6.6.1, with our DFT code for the band edges and the permittivity, and pydefect 0.10.1 for the correction", "known_error": "This sort of defect wasn't checked systematically, but donors' levels deeper than 0.1 eV were 0.4 eV from measured ones on average, and anion vacancies' 0.6 eV, and localised holes were up to 0.8 eV too deep; formation energies were 0.5 eV off for Schottky and Frenkel pairs, nearly all in halides, and a like calculation of neutral oxygen vacancies was 0.8 eV off."}, "notes": ["Aligned by the mean electrostatic potential, HSE06's valence-band top lies 0.33 eV below r²SCAN's, and its conduction-band bottom 0.10 eV below r²SCAN's, whose gap is 2.47 eV with the supercell's settings. Unless it is said below, a deep level stays put while those edges move, so its depth changes by that edge's shift.", "At a charge of 0 or above, the vacancy's holes can bond the anions around it in many ways. So further starting structures brought those anions together, or moved one towards the empty site. The most promising new structures, if any, were also relaxed in r²SCAN, and count where it finds them clearly lower. A still lower one isn't ruled out.", "The remaining notes are on the crystal's structure and ground state.", "The gap in r²SCAN is typically 20 to 30% too narrow, by our tests."], "caution": "Some of these results are doubtful; see the notes after them.", "structure": {"cell": {"a": 3.83, "b": 5.422, "c": 19.167}, "sites": [["Mg", "2a", 0, 0, 0], ["Mg", "4i", 0, 0, 0.2016], ["Mg", "4i", 0, 0, 0.4055], ["Se", "4j", 0.5, 0, 0.0991], ["Se", "4j", 0.5, 0, 0.302], ["S", "2d", 0.5, 0, 0.5]], "relaxed_in": "r²SCAN", "starting_structure": "a calculated one from the Alexandria database"}, "values": {"host_band_gap_eV": 2.69, "stable_charges": [2, -1, -2], "further_charges_may_be_stable": true, "transition_levels": [{"charges": "+2/-1", "above_valence_band_eV": 0.33, "below_conduction_band_eV": 2.36}, {"charges": "-1/-2", "above_valence_band_eV": 0.52, "below_conduction_band_eV": 2.17}], "formation_energy_with_fermi_level_at_valence_band_top_eV": {"+4": 1.44, "+2": 1.32, "+1": 2.4, "0": 2.04, "-1": 2.32, "-2": 2.84}, "formation_energy_with_fermi_level_in_mid_gap_eV": 0.15, "growth_for_these_energies": {"favours_the_defect": "most", "chemical_potentials_from_elements_at_0_K_eV": {"Mg": -2.91}, "in_equilibrium_with": ["the phases into which the crystal would decompose, in its place", "solid MgSe from the Materials Project", "solid MgSe₂ from the Materials Project"]}, "opposite_growth": {"chemical_potentials_from_elements_at_0_K_eV": {"Mg": 0.0}, "in_equilibrium_with": ["the phases into which the crystal would decompose, in its place", "elemental Mg"], "adds_to_formation_energy_eV": 2.91}, "unpaired_electrons": {"+2": 0, "-1": 1, "-2": 0}, "capture_of_a_carrier": {"charge_before": -1, "captures": "electron", "zero_phonon_line_eV": 2.17, "relaxation_energy_eV": 0.53, "mean_phonon_energy_meV": 29, "huang_rhys_factor": 18.0, "classical_barrier_to_nonradiative_capture_eV": 1.27, "emission_peak_if_radiative_eV": 1.64, "emission_width_at_300_K_eV": 0.41}}, "ground_state": {"method": "r²SCAN", "program": "our DFT code", "energy_above_hull_meV_per_atom": 17, "magnetic_order": "none"}, "notes_on_the_results": {"notes": ["Charges from +4 to −2 were calculated, in a supercell of 60 atoms whose images lie 11.5 Å apart. There, at one mean-value k-point, away from Γ, VASP relaxed 33 defect structures with PBEsol, and then, with r²SCAN, the best at each charge that the defect held. A relaxation stops, often at its first step in the second functional, once it is predicted to gain under 4 meV more in the first or 8 meV in the second, and that gain is counted. One that runs out of steps may have up to 50 meV left. The size correction (after Kumagai and Oba) uses a static permittivity of 16.7 to 18.6 by axis. Of three sites it is on the one that is lowest at a charge of −2, by 0.04 and 0.06 eV in PBEsol. Its other charges were started only there, and on another site its levels may differ.", "The level (+2/−1) takes more than one electron at once (negative U), and there the charge +1 lies 0.75 eV higher and 0 lies 0.05 eV higher. At the level (−1/−2) the hole is localised on a single Se (one with 5 Mg neighbours), though it is at the point of spreading. Its energy is taken from the orbital that it empties, in the distorted cell with that orbital filled, since r²SCAN would spread it out, and moves with the valence-band top from r²SCAN to HSE06.", "At a charge of −2, its 4 nearest Se (at first 2.70 Å away) move about 0.05 Å outwards, and its 2 nearest S (at first 2.71 Å away) move about 0.2 Å outwards. At a charge of +2, one Se atom nearby moves 2.2 Å, into the empty site, and then has 1 S at 2.35 Å and 2 Se at 2.59 to 2.76 Å. At a charge of −1 the defect has the localised hole. 52% of its orbital is on one Se, with 8% on another Se nearby. The first Se's 5 bonds to Mg, of 2.63 to 2.69 Å, lengthen by between 0.05 and 0.30 Å.", "At a charge of 0 it or the atoms near it can rearrange, but the best such structure that was found misses being stable by 0.05 eV where it comes nearest: its 4 nearest Se (at first 2.70 Å away) move by up to 0.1 Å outwards and 0.6 Å inwards, and its 2 nearest S (at first 2.71 Å away) move about 0.25 Å outwards, and two Se have formed a bond of 2.43 Å.", "These energies put the crystal 17 meV per atom above its competing phases of other formulas, which is within the functional's error, so it is taken as level with them, which narrows the chemical potentials' range or fixes them.", "At a charge of −1 the defect can capture an electron from the conduction-band bottom, which frees 2.17 eV. The atoms then move, by 2.2 amu^½ Å in mass-weighted distance, and give 0.53 eV to phonons, so the emission peaks at 1.64 eV. Of that relaxation, 0.22 eV is the correction for the cell's size, mostly for the ions' polarisation beyond it. The motion and its forces are only those within the cell. By the forces that set off that motion, the phonons' mean energy is 29 meV, and so the Huang–Rhys factor is 18. That makes the band 0.29 eV wide at half its height in the cold, and 0.41 eV at 300 K. The two states' parabolas cross 1.3 eV up, which is the classical barrier to capture without light. Any error in HSE06's gap passes into these energies. Stiff modes rule the phonons' mean energy, so the Huang–Rhys factor is a lower bound. In our tests in GaN, this method's emission peaks were 0.15 to 0.9 eV too low.", "With the Fermi level less than 1.27 eV below the conduction-band bottom its energy is below zero, so it would form until it had pushed the Fermi level back.", "At a charge of +2 it has in effect become Se on Mg's site beside a vacancy of Se. No barrier to that change was calculated, so a plain vacancy may persist, with other levels. Only the nearest neighbours are listed, so longer bonds may be left out. HSE06 often makes so wide a gap too narrow, by a few tenths of an eV or, in the widest, by over 2 eV, so levels may lie further from one edge or both than is given, and one just inside the true gap may be missed. The edges' error also passes into the formation energies of charged states, and of those with a shallow or localised carrier."]}, "run_times": {"this_property": ["Our DFT code, r²SCAN single point (10 atoms, 48 k-points): 8 s on 4 vCPUs (AMD EPYC).", "Our DFT code, HSE06 single point with band energies (10 atoms, 64 k-points, bands at 1 k-point): 61 s on 16 vCPUs (AMD EPYC).", "Our DFT code, r²SCAN single point with band energies (10 atoms, 144 k-points, bands at 4 k-points): 11 s on 4 vCPUs (AMD EPYC).", "Our DFT code, r²SCAN DFPT Γ-point phonons, permittivity and Born charges with their ground state (10 atoms, 80 k-points, further k-points of its own for the field's response): 34 s on 16 vCPUs (AMD EPYC).", "pydefect, finite-size charge corrections, 38 runs: 2 to 3 s each on 4 vCPUs, summing to 84 s.", "Its runs, timed or not, include those on the perfect crystal, and any on an element, but not those behind its hull of competing phases."]}}